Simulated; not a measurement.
{"step": "AlH2Cl* → AlH2* + Cl*", "face": "NiAl(100)", "about": "Part of a network of reactions for the thermal atomic layer deposition of NiAl on itself. The slab was cut from the crystal at rev-vdW-DF2's lattice (a = 2.881 Å), and is 8.6 Å thick, with its lowest 57% of atoms held and Al outermost. In rev-vdW-DF2 its surface energy is 26% above that of the lowest face that was tried, (110), at chemical potentials midway between those of the film's equilibria with its two neighbouring solids. In rev-vdW-DF2's tests of this slab with Cl, CO and an adatom, a finer k-mesh than the energies' moved an energy of adsorption by up to 0.02 eV (1.4%), a wider cell (where the site was the same) by 0.007 eV (0.4%), and more held layers by 0.03 eV (1.9%), where the percentages are of those energies' mean size.", "method": "Plane-wave PAW DFT in our DFT code. rev-vdW-DF2 made the structures and vibrations, from starts that learned potentials proposed, and r²SCAN+rVV10, optB88-vdW and RPBE are single points on those structures. optB88-vdW is close kin to rev-vdW-DF2, so their agreement shows little, and RPBE has no dispersion, so it binds large fragments too weakly. A star marks what is adsorbed. Each fragment is alone in its cell on a clean face, where a film that grows is crowded and rough. Energies are electronic, with no zero-point energy unless they say so. The slab is Al48Ni36, with its lowest 48 atoms held, in a cell of 1.00 nm² by 25 Å, with a dipole correction. Its k-mesh is 2×2 shifted for structures and 3×3 shifted for energies, which are extrapolated from a Gaussian smearing of 0.2 eV. Each energy had a search for lower electronic states. rev-vdW-DF2's also tested for a magnet, and the other methods have spin only where it found one. Wavenumbers are with the slab held still, so by the reduced mass the stretch of a bond to one of its atoms is too low, by up to about half where that atom is much the lighter. Reactants and products are each at their lowest found, and apart, from runs that aren't among those timed here. Free molecules and solids were relaxed in rev-vdW-DF2 too, in cells and meshes of their own, and each method has one cutoff for them and the slab. Atoms count as bonded within 1.22 times the sum of their covalent radii plus 0.1 Å, and hollows of different stacking aren't told apart.", "search": "The learned potential PET-MAD began 18 scans and 40 guesses with the bonds half made, and refined the lowest, which it also tried at 24 other places. Another learned potential climbed from 32 copies of the lowest tops. DFT tried 4 of the lowest paths, and a lower one may exist. Moves between sites and conformers are taken to be faster than the step. One calculator jumped between all these structures, which is the likely cause of any warning on its trajectory's energy.", "known_errors": ["Against 15 barriers of small molecules on Ru, Rh, Ir and NiAl, derived from measurements (three are those of functionals that match molecular beams, one of them RPBE), the mean absolute error was 0.41 eV (46% of the mean size) in rev-vdW-DF2, 0.50 (55%) in r²SCAN+rVV10, 0.35 (39%) in optB88-vdW and 0.16 (18%) in RPBE. On average rev-vdW-DF2 put the 7 from the gas 0.56 eV (77%) too low, the 5 splittings on the surface 0.29 eV (31%) too low and the 3 recombinations 0.28 eV (22%) too high. In rev-vdW-DF2, 29 differences between them of over 0.2 eV (0.87 on average) were 58% off, and 86% had the right sign. So rev-vdW-DF2 missed our pass mark (0.2 eV and 25%, with differences under 50% off and 85% right in sign). RPBE met it. Trends between faces are barely tested. No measured case had a halogen, a precursor or a large ligand, or was on Mo or a silicide.", "In all 26 whole reactions that were checked against tabulated enthalpies (of metal halides, carbonyls and RuO₄), all four methods put the way from the gaseous precursor to the film too far uphill, by a mean 1.6 to 1.9 eV a molecule (47% to 57% of the mean size). Their spread doesn't show this error, and how it's shared among the steps is unknown.", "A random 162 steps were searched again on PET-MAD alone, about three times as hard and from another seed. In rev-vdW-DF2 its top was over 0.1 eV lower (about 14% of a typical barrier) in 24, and that much higher in 11. Only 10 of the lower ones were converged saddles that lead to the products, and those were at most 0.5 eV lower.", "As a test of the program alone, VASP made r²SCAN+rVV10 single points on the same structures for 1099 steps of smaller fragments without spin. Its barriers differed from our DFT code's by a mean 0.004 eV (0.6% of their mean size), and by at most 0.03."], "outcome": "The top is a saddle that was converged on DFT's forces, with a negative curvature along its mode. DFT relaxations from its two sides gave the structures before and after it. Those could stop at 0.05 eV/Å, so either may be a shelf and no true minimum.", "top_above_the_reactants_eV": {"rev-vdW-DF2": 0.18, "r²SCAN+rVV10": 0.28, "optB88-vdW": 0.2, "RPBE": 0.44, "range": "0.26 eV, 95% of their mean size (0.10 eV without RPBE)"}, "top_above_the_free_molecule_eV": {"rev-vdW-DF2": -2.48, "r²SCAN+rVV10": -2.7, "optB88-vdW": -2.44, "RPBE": -1.76, "range": "0.94 eV, 40% of their mean size (0.26 eV without RPBE)", "signs": "agree"}, "reaction_energy_eV": {"rev-vdW-DF2": -0.19, "r²SCAN+rVV10": -0.17, "optB88-vdW": -0.2, "RPBE": -0.1, "range": "0.10 eV, 61% of their mean size (0.03 eV without RPBE)", "signs": "agree"}, "rates": {"about": "By transition-state theory, at kT/h over the highest in free energy of the top and the two sides, with no tunnelling, diffusion or count of equivalent paths. Where two fragments meet, a constant is per site, and is to be multiplied by both coverages. The adsorbate's atoms vibrate harmonically on a rigid slab, with imaginary modes and those under 50 cm⁻¹ raised to that, which understates the entropy of what is loosely bound.", "°C": [200, 300, 400], "forward": {"rev-vdW-DF2_zero_point_change_to_the_top_eV": -0.02, "rev-vdW-DF2_prefactor_over_the_top_at_300_°C_per_s": "8.9e+11", "log10_rate_constant_per_s": {"rev-vdW-DF2": [10.2, 10.5, 10.7], "r²SCAN+rVV10": [9.2, 9.7, 10.0], "optB88-vdW": [10.0, 10.4, 10.6], "RPBE": [7.5, 8.3, 8.8], "range": [2.7, 2.2, 1.9], "range_without_RPBE": [1.0, 0.8, 0.7]}}, "backward": {"rev-vdW-DF2_zero_point_change_to_the_top_eV": 0.02, "rev-vdW-DF2_prefactor_over_the_top_at_300_°C_per_s": "1.1e+12", "log10_rate_constant_per_s": {"rev-vdW-DF2": [7.9, 8.6, 9.1], "r²SCAN+rVV10": [7.2, 8.0, 8.5], "optB88-vdW": [7.7, 8.4, 8.9], "RPBE": [6.1, 7.1, 7.8], "range": [1.8, 1.5, 1.3], "range_without_RPBE": [0.7, 0.6, 0.6]}}, "from_the_gas": {"about": "Of an ideal gas that is trapped at every collision, and then either leaves or takes this step, on 15 sites a nm².", "collisions_per_site_and_s_at_10_Pa": [10000.0, 9100.0, 8400.0], "log10_chance_per_collision": {"rev-vdW-DF2": [0.0, 0.0, 0.0], "r²SCAN+rVV10": [0.0, 0.0, 0.0], "optB88-vdW": [0.0, 0.0, 0.0], "RPBE": [0.0, 0.0, 0.0], "range": [0.0, 0.0, 0.0], "range_without_RPBE": [0.0, 0.0, 0.0]}}}, "in_rev-vdW-DF2": {"apart": {"AlH2Cl*": "Al to 4 Al; H to 1 Al (×2)", "AlH2*": "Al to 4 Al; H to 1 Al", "Cl*": "Cl to 2 Al"}, "along_the_path": {"before": {"eV_against_the_top_on_the_structures_mesh": -0.11, "parting_Al1–Cl2_Å": 2.53, "bonded": "Al to 4 Al and 1 Ni; Cl to 1 Al; H to 1 Al (×2)"}, "top": {"eV_against_the_top_on_the_structures_mesh": 0.0, "parting_Al1–Cl2_Å": 3.13, "bonded": "Al to 4 Al; Cl to 2 Al; H to 1 Al (×2)"}, "after": {"eV_against_the_top_on_the_structures_mesh": -0.25, "parting_Al1–Cl2_Å": 4.67, "bonded": "Al to 4 Al; Cl to 1 Al; H to 1 Al (×2)"}}, "at_the_top": {"bonds_to_the_slab_Å": {"Al1–Al(s)": [2.65, 2.75, 2.89, 2.98], "Cl2–Al(s)": [2.3, 2.76], "H3–Al(s)": [1.71], "H4–Al(s)": [1.78]}, "own_bonds_Å": {"Al1–H3": 1.77, "Al1–H4": 1.77}, "bader_charge_e": -1.73, "bader_charges_e": {"Al1": 0.79, "Cl2": -0.86, "H3": -0.85, "H4": -0.81}, "work_function_eV": {"clean": 4.22, "with_it": 4.32}, "largest_move_of_a_slab_atom_Å": 0.16, "wavenumbers_cm-1": "60i 97 135 179 209 236 547 700 1095 1159 1169 1333", "structure_Å": "Al1 0.00 0.00 1.87; Cl2 1.39 -2.80 2.05; H3 -0.14 1.76 1.68; H4 1.75 0.21 1.75; Al(s) -0.22 1.98 -0.02; Al(s) -1.85 -0.63 0.08; Al(s) 0.60 -2.22 -0.04; Al(s) 2.22 0.27 0.04; Al(s) 2.98 -3.71 -0.02"}}, "notes": ["No barrier was sought between the gas and its adsorbed state."], "run_times": ["a search for a fragment's poses with the learned potential PET-MAD (88 atoms): 239 s on 16 vCPUs (Intel Xeon).", "a search for a step's saddles with the learned potential PET-MAD (88 atoms): 896 s on 16 vCPUs (Intel Xeon).", "rev-vdW-DF2 search for a saddle and its ends in our DFT code, with the learned potential PET-MAD choosing the steps, 2 runs (88 atoms): 339 to 601 s each on 16 vCPUs (AMD EPYC, Intel Xeon).", "rev-vdW-DF2 relaxation of a slab in our DFT code (84 atoms): 53 s on 16 vCPUs (Intel Xeon).", "rev-vdW-DF2 single point on a slab in our DFT code, with a search for lower electronic states, 3 runs (84 to 88 atoms): 25 to 516 s each on 16 vCPUs (AMD EPYC, Intel Xeon).", "r²SCAN+rVV10 single point on a slab in our DFT code, with a search for lower electronic states, 2 runs (84 to 88 atoms): 214 to 294 s each on 16 vCPUs (Intel Xeon).", "optB88-vdW single point on a slab in our DFT code, with a search for lower electronic states, 2 runs (84 to 88 atoms): 37 to 72 s each on 16 vCPUs (AMD EPYC).", "RPBE single point on a slab in our DFT code, with a search for lower electronic states, 2 runs (84 to 88 atoms): 33 to 58 s each on 16 vCPUs (AMD EPYC, Intel Xeon).", "searches for saddles and their ends with a learned potential, and not DFT (88 atoms): 13 s on one shared H100.", "rev-vdW-DF2 force constants of an adsorbate by finite differences in our DFT code (88 atoms): 253 s on 16 vCPUs (AMD EPYC)."]}